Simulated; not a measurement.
{"formula": "LaPd5Sn", "space_group": "P4/mmm", "property": "electric field gradients and quadrupole couplings", "method": {"name": "r²SCAN", "program": "our DFT code", "known_error": "In our tests on 74 crystals, 83 quadrupole couplings of various elements lay typically 10% from the measured ones, and within 25% four times in five, though small ones can be far off."}, "notes": ["The gradients are for atoms at rest. Vzz is the tensor's principal value of largest size. A coupling is the size of eQVzz/h, for the isotope's tabulated quadrupole moment Q (Stone, IAEA, INDC(NDS)-0833, 2021). A site's number counts its element's sites in the structure's order.", "Spin–orbit coupling is left out, which can move the gradients at and beside Sn. In our tests it moved some heavy elements' by next to nothing, and Bi's in Bi₂Se₃ by over half."], "caution": "Some of these results are doubtful; see the notes after them.", "values": {"sites": {"La": {"Vzz_1e21_V_per_m2": -2.29, "asymmetry": 0.0, "Vzz_axis": "along c", "isotope": "139La", "quadrupole_coupling_size_MHz": 11.4, "highest_NQR_line_MHz": 2.45}, "Pd1": {"Vzz_1e21_V_per_m2": -12.5, "asymmetry": 0.0, "isotope": "105Pd", "quadrupole_coupling_size_MHz": 199, "highest_NQR_line_MHz": 59.7}, "Pd2": {"Vzz_1e21_V_per_m2": -5.6, "asymmetry": 0.43, "isotope": "105Pd", "quadrupole_coupling_size_MHz": 89.3, "highest_NQR_line_MHz": 25.9}, "Sn": {"Vzz_1e21_V_per_m2": -2.65, "asymmetry": 0.0}}}, "structure": {"cell": {"a": 4.197, "c": 7.486}, "sites": [["La", "1a", 0, 0, 0], ["Pd", "1c", 0.5, 0.5, 0], ["Pd", "4i", 0, 0.5, 0.2823], ["Sn", "1d", 0.5, 0.5, 0.5]], "relaxed_in": "r²SCAN", "starting_structure": "a calculated one from the Alexandria database"}, "ground_state": {"method": "r²SCAN", "program": "our DFT code", "energy_above_hull_meV_per_atom": 64, "magnetic_order": "none"}, "notes_on_the_results": {"notes": ["The gradient at Pd1 and Pd2 is what is left of large parts that cancel. In our repeats of gradients over 0.3 × 10²¹ V/m² that passed our other checks, our DFT code's and VASP's sizes differed by over a quarter at 3 of 36 sites of Pd and 12 of 55 of Pt.", "At Pd1, Pd2 and Sn, a coarser mesh of k-points may change the gradient by up to a quarter, or by 0.04 × 10²¹ V/m² where it is small.", "The remaining notes are on the crystal's structure and ground state.", "Another structure of this formula, one built by analogy with a form of LaNi₅Sn, in space group P6_3/mmc, lies 11 meV per atom below the crystal."]}, "run_times": {"this_property": ["Our DFT code, r²SCAN single point with electric field gradients (7 atoms, 3,072 k-points): 13 s on 16 vCPUs (AMD EPYC).", "Our DFT code, r²SCAN single point with electric field gradients (7 atoms, 1,440 k-points): 68 s on 4 vCPUs (Intel Xeon).", "Together these used 8.0 vCPU-minutes."]}}